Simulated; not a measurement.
{"formula": "C3H3F3LiNO3S", "space_group": "P2_1/c", "property": "spin–orbit splittings at the band edges", "method": {"name": "r²SCAN with spin–orbit coupling", "program": "dft", "known_error": "In our tests on 11 semiconductors with no atom heavier than tellurium, r²SCAN's split-off energies were typically 5% under the measured ones (in Carrier and Wei, arXiv:cond-mat/0403409), while its gaps are usually too narrow, and its spin splittings have had only one test against measurement (Sakano et al., arXiv:1205.3005)."}, "notes": ["The bands, and so the gap, were made self-consistent with spin–orbit coupling, with no atom moved.", "The crystal has an inversion, which with time reversal keeps every level twofold, so no band's spins are split.", "Coordinates of k are in the reciprocal axes of the conventional cell.", "The remaining notes are on the crystal's structure and ground state.", "The gap in r²SCAN+rVV10 is typically 20 to 30% too narrow, by our tests."], "values": {"r²SCAN_gap_without_the_coupling_eV": 6.77, "r²SCAN_gap_with_the_coupling_eV": 6.77, "valence_top_at": "zone-boundary point k = (0, 0, 0.5)", "conduction_bottom_at": "zone-boundary point k = (0.5, 0, 0)", "valence_spin_splitting_meV": 0, "valence_spin_splitting_coefficient_α_eV_Å": 0, "conduction_spin_splitting_meV": 0, "conduction_spin_splitting_coefficient_α_eV_Å": 0}, "structure": {"cell": {"a": 5.37, "b": 14.238, "c": 9.164, "beta": 89.57}, "sites": [["Li", "4e", 0.2113, 0.0609, 0.1725], ["C", "4e", 0.2186, 0.7429, 0.5506], ["C", "4e", 0.258, 0.0769, 0.5105], ["C", "4e", 0.2649, 0.1075, 0.66], ["O", "4e", 0.1143, 0.6094, 0.363], ["O", "4e", 0.2592, 0.5658, 0.6059], ["O", "4e", 0.4518, 0.1357, 0.0707], ["N", "4e", 0.2514, 0.0546, 0.3898], ["H", "4e", 0.0957, 0.0854, 0.7169], ["H", "4e", 0.2774, 0.1841, 0.6628], ["H", "4e", 0.4273, 0.078, 0.7141], ["S", "4e", 0.2923, 0.6254, 0.4784], ["F", "4e", -0.0103, 0.7435, 0.6082], ["F", "4e", 0.2295, 0.6927, 0.9444], ["F", "4e", 0.3822, 0.7342, 0.1529]], "relaxed_in": "r²SCAN+rVV10", "starting_structure": "a measured one from the Crystallography Open Database"}, "ground_state": {"method": "r²SCAN+rVV10", "program": "dft", "energy_above_hull_meV_per_atom": 292, "magnetic_order": "none"}, "notes_on_the_results": {"notes": ["Without the coupling, neither edge is a threefold level that lies clear of the other bands, so no split-off energy is given.", "The remaining notes are on the crystal's structure and ground state.", "Its volume ends 8% smaller than in the measured structure from which it began. The calculation leaves out thermal and zero-point expansion."]}, "run_times": {"this_property": ["r²SCAN single point, 2 runs (60 atoms): 12 s (16 k-points) and 18 s (60 k-points) on 16 vCPUs (AMD EPYC).", "r²SCAN single point with band energies, 3 runs (60 atoms, 16 k-points): from 16 s (bands at 14 k-points) to 37 s (bands at 66 k-points) on 16 vCPUs (AMD EPYC), summing to 71 s.", "r²SCAN+SOC single point with band energies (60 atoms, 16 k-points, with a search for the band edges over many further k-points): 42 s on 16 vCPUs (AMD EPYC).", "Together these used 38 vCPU-minutes."]}}